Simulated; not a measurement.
{"formula": "MgV5O12", "space_group": "P1", "property": "relaxed structure and formation energy", "method": {"name": "r²SCAN+U (U = 1 eV on V)", "program": "dft", "known_error": "On oxides and halides with a U in our tests, it missed measured formation enthalpies by 0.03 eV per atom and volumes by 1% on average. Its competing phases and elements may have used any of our builds. Put on one zero, their energies agreed within 0.13 meV per atom in nine of ten, but about one magnetic run in fifty ended in another state."}, "notes": ["A learned potential took the relaxation's first steps, and DFT finished it. No distortion of lower symmetry was looked for, except any that an order of spins or orbitals brings, so the crystal may be unstable against one.", "The hull is built from a list of measured and predicted phases of these elements, in the same method. Most of those were relaxed by a learned potential and then loosely by DFT, which in a few left the potential's cell as it was.", "The energies of the metals with a U, and of O₂, F₂ and Cl₂, each have a shift that is fitted to measured formation enthalpies.", "A label such as V1 counts that element's sites, in the structure's order.", "The formation energy is relative to hcp Mg, V's fitted energy and O₂'s fitted energy.", "The relaxed crystal is itself among the listed phases, one from the Materials Project.", "In our tests on six oxides and oxyhalides of Ti or V with one d electron, the gap in r²SCAN with a U was 0.1 to 0.7 eV too narrow in three, but about 0.8 too wide in the three whose measured gaps are only 0.1 to 0.2 eV.", "r²SCAN+U can choose the wrong magnetic order, or give one to a crystal that really has none.", "A U can give moments to a compound with one d electron that really has none, as it does the metal SrVO₃, and VO₂, whose ions really pair."], "caution": "Some of these results are doubtful; see the notes after them.", "values": {"formation_energy_eV_per_atom": -2.449, "energy_above_hull_meV_per_atom": 58, "band_gap_eV": 0.8, "density_g_per_cm3": 4.11, "volume_Å3_per_atom": 10.58, "magnetic_order": "ferromagnetic", "kind_of_order_is_decided_in_this_method": false, "net_moment_μB_per_formula_unit": 3.0, "dimensions_of_bonding": 3, "is_polar": true, "nearest_neighbours_Å": {"V–O": 1.63, "Mg–O": 2.01}, "neighbours": {"Mg": "6 O at 2.01 to 2.16 Å [MgO₆ octahedron, angles 76 to 108°]", "V1": "6 O (1 at 1.63 and 5 at 1.91 to 2.13 Å) [VO₆ octahedron, uneven bonds, angles 80 to 101°]", "V2": "6 O at 1.77 to 2.06 Å [VO₆ octahedron, uneven bonds, angles 73 to 107°]", "V3": "6 O (5 at 1.65 to 2.05 and 1 at 2.57 Å) [VO₆ octahedron, uneven bonds, angles 69 to 107°]", "V4": "6 O at 1.65 to 2.16 Å [VO₆ octahedron, uneven bonds, angles 77 to 103°]", "V5": "6 O (1 at 1.64, 4 at 1.94 to 2.00 and 1 at 2.50 Å) [VO₆ octahedron, uneven bonds, angles 71 to 108°]", "O1": "3 V (1 at 1.77, 1 at 2.05 and 1 at 2.50 Å) and 1 Mg at 2.12 Å", "O2 and O11": "2 V (1 at 1.71 to 1.72 and 1 at 2.00 to 2.13 Å) and 1 Mg at 2.01 to 2.16 Å", "O3, O4, O7 and O12": "2 V (1 at 1.63 to 1.65 and 1 at 1.95 to 2.10 Å) (143 to 151° apart)", "O5": "3 V (1 at 1.84, 1 at 1.94 and 1 at 2.05 Å)", "O6": "3 V (1 at 1.84, 1 at 1.93 and 1 at 2.57 Å) and 1 Mg at 2.02 Å", "O8": "3 V (1 at 1.85, 1 at 1.91 and 1 at 2.16 Å, the nearest two 137° apart)", "O9 and O10": "3 V at 1.96 to 2.06 Å and 1 Mg at 2.01 to 2.11 Å"}, "shortest_distances_of_other_pairs_Å": {"V–V": 2.94, "Mg–V": 2.95}, "lowest_mixture_of_other_formulas": [{"formula": "VO2", "space_group": "P2_1/c", "share_of_atoms": 0.5, "formation_energy_eV_per_atom": -2.465, "structure_is_from": "our own calculations"}, {"formula": "MgV2O6", "space_group": "C2/c", "share_of_atoms": 0.5, "formation_energy_eV_per_atom": -2.549, "structure_is_by_analogy": true}], "energy_above_that_mixture_meV_per_atom": 58}, "structure": {"cell": {"a": 4.841, "b": 5.22, "c": 7.583, "alpha": 96.5, "beta": 90.12, "gamma": 90.26}, "sites": [["Mg", "1a", -0.001, 0.0017, -0.0021], ["V", "1a", 0.015, 0.4387, 0.3085], ["V", "1a", 0.4881, 0.518, 0.0043], ["V", "1a", 0.4921, 0.9004, 0.7487], ["V", "1a", 0.5125, 0.9464, 0.2974], ["V", "1a", 0.9737, 0.4008, 0.7531], ["O", "1a", 0.1688, 0.3763, 0.0559], ["O", "1a", 0.1936, 0.0775, 0.7533], ["O", "1a", 0.1913, 0.7023, 0.3615], ["O", "1a", 0.3196, 0.2003, 0.3568], ["O", "1a", 0.3198, 0.5905, 0.7665], ["O", "1a", 0.3652, 0.8663, 0.0738], ["O", "1a", 0.6125, 0.8921, 0.5452], ["O", "1a", 0.6855, 0.5718, 0.214], ["O", "1a", 0.6912, 0.205, 0.8753], ["O", "1a", 0.7866, 0.7033, 0.8727], ["O", "1a", 0.8173, 0.0774, 0.2367], ["O", "1a", 0.877, 0.4009, 0.546]], "relaxed_in": "r²SCAN+U (U = 1 eV on V)", "before_relaxation": {"source": "a calculated one from the Materials Project", "space_group": "P1", "cell": {"a": 4.93, "b": 5.299, "c": 7.708, "alpha": 96.29, "beta": 90.13, "gamma": 90.69}, "sites": [["Mg", "1a", 0, 0, 0], ["V", "1a", 0.0136, 0.4326, 0.3061], ["V", "1a", 0.4904, 0.5204, 0.003], ["V", "1a", 0.4929, 0.905, 0.7512], ["V", "1a", 0.5105, 0.9405, 0.2977], ["V", "1a", 0.9773, 0.4019, 0.7557], ["O", "1a", 0.1664, 0.3749, 0.0523], ["O", "1a", 0.1914, 0.0753, 0.7545], ["O", "1a", 0.1991, 0.7, 0.3567], ["O", "1a", 0.3171, 0.196, 0.3543], ["O", "1a", 0.3234, 0.5914, 0.7668], ["O", "1a", 0.3672, 0.8663, 0.0704], ["O", "1a", 0.612, 0.8965, 0.5458], ["O", "1a", 0.6855, 0.5771, 0.2143], ["O", "1a", 0.6909, 0.2039, 0.8753], ["O", "1a", 0.7877, 0.7032, 0.8738], ["O", "1a", 0.8168, 0.0821, 0.2359], ["O", "1a", 0.8821, 0.4026, 0.546]]}}, "notes_on_the_results": {"notes": ["Another state ties with parallel spins, which are shown by convention.", "Through its 6 O, Mg shares a face with 1 V, edges with 3 V, and corners with 7 V. Through its 6 O, each V shares faces with 0 to 1 Mg and 0 to 1 V, edges with 0 to 2 Mg and 0 to 3 V, and corners with 0 to 4 Mg and 3 to 8 V (V–O–V 120 to 155°).", "Another structure of this formula, one from the Materials Project in space group C2, lies 18 meV per atom below the crystal. That structure has a formation energy of −2.467 eV per atom and 13.4 Å³ per atom, and is listed with 18 atoms in its primitive cell. On its own mesh of k-points, that structure's gap is 0.4 eV in r²SCAN+U (a full calculation may find another magnetic order, and a gap that differs by about 1 eV).", "The MgV₂O₆ in the mixture lies 12 meV per atom below a measured form, which is in space group C2/m (COD 1522587).", "The magnetic order is undecided, since the lowest states are too close to rank with confidence.", "The gap depends on the order: in r²SCAN+U and on the same k-points, another state, with opposed spins and no net moment, has a gap that is 0.18 eV wider.", "Occupations of the d shells' natural orbitals, out of 1 for each spin, with U = 1 eV on V: V1, majority 0.89, 0.37, 0.32, 0.27, 0.25 and minority 0.32, 0.25, 0.23, 0.21, 0.10; V2, majority 0.96, 0.35, 0.32, 0.27, 0.22 and minority 0.30, 0.28, 0.19, 0.16, 0.10; V3, majority 0.38, 0.36, 0.32, 0.31, 0.29 and minority 0.36, 0.34, 0.29 × 2, 0.23; V4, majority 0.38, 0.36, 0.34, 0.30, 0.26 and minority 0.37, 0.34, 0.30, 0.25, 0.24. Other sites are left out.", "The electrons with a U may settle in several states, and this is the lowest that a search found in this cell.", "Whether the band gap is direct is left open, since the calculated cell is nearly 2 copies of a smaller one, whose bands it folds together."]}, "run_times": {"relaxation_and_ground_state": ["The learned potential PET-OMat, first guess at the structure, which DFT may not use (18 atoms): 11 s on 4 vCPUs (Intel Xeon).", "r²SCAN+U single point, 43 runs: from 8 s (18 atoms, 96 k-points, light settings) to 1.9 min (72 atoms, 32 k-points, spin-polarised, light settings) on 16 vCPUs (AMD EPYC), summing to 27 min.", "r²SCAN+U single point, 2 runs (18 atoms, 24 k-points, spin-polarised, light settings): 14 to 21 s each on 4 vCPUs (AMD EPYC).", "r²SCAN+U search for the lowest filling of the orbitals, 2 runs (18 atoms, 18 k-points, spin-polarised, light settings): 16 to 57 s each on 4 vCPUs (AMD EPYC).", "r²SCAN+U relaxation, 2 runs (spin-polarised, 9 steps): 66 s (18 atoms, 90 k-points) and 1.8 min (36 atoms, 54 k-points) on 16 vCPUs (AMD EPYC).", "r²SCAN+U single point with band energies, 3 runs (18 atoms, 192 k-points, spin-polarised): from 41 s (bands at 53 k-points) to 87 s (bands at 337 k-points) on 16 vCPUs (AMD EPYC), summing to 2.9 min.", "Together these used 8.8 vCPU-hours."]}}